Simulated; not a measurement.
{"formula": "LaPTe", "space_group": "Pnma", "property": "electric field gradients and quadrupole couplings", "method": {"name": "r²SCAN+rVV10", "program": "dft", "known_error": "These runs use's own PAW data, which differ from the ground state's."}, "notes": ["The gradients are for atoms at rest. Vzz is the tensor's principal value of largest size. A coupling is the size of eQVzz/h, for the isotope's tabulated quadrupole moment Q (Stone, IAEA, INDC(NDS)-0833, 2021).", "Spin–orbit coupling is left out, which can move the gradients at and beside Te. In our tests it moved some heavy elements' by next to nothing, and Bi's in Bi₂Se₃ by over half."], "caution": "Some of these results are doubtful; see the notes after them.", "values": {"sites": {"La": {"Vzz_1e21_V_per_m2": -2.74, "asymmetry": 0.01, "Vzz_axis": "along a", "isotope": "139La", "quadrupole_coupling_size_MHz": 13.7, "highest_NQR_line_MHz": 2.93}, "P": {"Vzz_1e21_V_per_m2": -13.1, "asymmetry": 0.56}, "Te": {"Vzz_1e21_V_per_m2": 6.61, "asymmetry": 0.69}}}, "structure": {"cell": {"a": 7.885, "b": 4.063, "c": 10.223}, "sites": [["La", "4c", 0.2277, 0.25, 0.1548], ["P", "4c", 0.0762, 0.25, 0.4643], ["Te", "4c", 0.0905, 0.25, 0.8506]], "relaxed_in": "r²SCAN+rVV10", "starting_structure": "a calculated one from the Alexandria database"}, "ground_state": {"method": "r²SCAN+rVV10", "program": "dft", "energy_above_hull_meV_per_atom": 55, "magnetic_order": "none"}, "notes_on_the_results": {"notes": ["Among the atoms of La, Vzz lies along 2 different directions.", "At P and Te, a coarser mesh of k-points may change the gradient by up to a quarter, or by 0.04 × 10²¹ V/m² where it is small.", "The remaining notes are on the crystal's structure and ground state.", "Another structure of this formula, one built by analogy with a form of LaPS, in space group Pnma too but with its atoms arranged differently, lies 39 meV per atom below the crystal.", "The ground state's bands, in r²SCAN+rVV10, touch or overlap only slightly, and that functional can close a real gap."]}, "run_times": {"this_property": ["r²SCAN+rVV10 single point with electric field gradients (12 atoms, 600 k-points): 78 s on 4 vCPUs (Intel Xeon).", "r²SCAN+rVV10 single point with electric field gradients on a coarser k-mesh as a check (12 atoms, 280 k-points): 55 s on 4 vCPUs (Intel Xeon).", "Together these used 8.9 vCPU-minutes."]}}